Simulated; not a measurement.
{"formula": "Sr2TaO3N", "space_group": "Cmcm", "property": "infrared spectrum", "method": {"name": "r²SCAN, from the harmonic vibrations at Γ and the Born charges", "program": "dft", "known_error": "In our tests of r²SCAN on 200 measured infrared and Raman lines of 41 crystals, half of the frequencies were within 1.6% and nine in ten within 7%, soft ones worst, but no intensity was compared with a measurement."}, "notes": ["By symmetry, the optical modes are 5Ag + 5B1g + 2B2g + 3B3g, seen in Raman spectra alone; 6B1u + 8B2u + 6B3u, seen in infrared spectra alone; and 4Au, seen in neither.", "Only a few kinds of bond are examined in naming a mode's motion, so it may also stretch others.", "The lines are at their harmonic, transverse frequencies, and a negative one is imaginary. Stability away from Γ wasn't calculated. Intensities are areas, averaged over directions and for a mole of the formula as it's written. A relative one has the largest as 100, and is null where symmetry forbids the line. Brackets give the direction of the field that is absorbed. Only the main shares of the kinetic energy are given.", "The values leave out spin–orbit coupling.", "The remaining notes are on the crystal's structure and ground state.", "The gap in r²SCAN is typically 20 to 30% too narrow, by our tests."], "caution": "Some of these results are doubtful; see the notes after them.", "values": {"infrared_active_lines": 20, "strongest_line_cm-1": null, "as_calculated_for_the_unstable_structure": {"strongest_line_cm-1": 81, "its_intensity_km_per_mol": 2513, "total_intensity_km_per_mol": 11617, "highest_polar_longitudinal_frequency_cm-1": 1022, "lines": [{"frequency_cm-1": -62, "symmetry": "Au", "relative_intensity": null, "raman_active": false, "kinetic_energy": "O 68%, Sr 23%"}, {"frequency_cm-1": 81, "symmetry": "B1u (∥ c)", "relative_intensity": 100, "raman_active": false, "kinetic_energy": "O 79%"}, {"frequency_cm-1": 103, "symmetry": "B2g", "relative_intensity": null, "raman_active": true, "kinetic_energy": "Sr 97%"}, {"frequency_cm-1": 104, "symmetry": "B3g", "relative_intensity": null, "raman_active": true, "kinetic_energy": "Sr 87%"}, {"frequency_cm-1": 110, "symmetry": "Ag", "relative_intensity": null, "raman_active": true, "kinetic_energy": "Sr 90%"}, {"frequency_cm-1": 114, "symmetry": "B1u (∥ c)", "relative_intensity": 6, "raman_active": false, "kinetic_energy": "Ta 45%, Sr 41%"}, {"frequency_cm-1": 114, "symmetry": "B3u (∥ a)", "relative_intensity": 0, "raman_active": false, "kinetic_energy": "Sr 64%, O 30%"}, {"frequency_cm-1": 120, "symmetry": "B1g", "relative_intensity": null, "raman_active": true, "kinetic_energy": "Sr 98%"}, {"frequency_cm-1": 130, "symmetry": "B1g", "relative_intensity": null, "raman_active": true, "kinetic_energy": "Sr 67%, Ta 31%"}, {"frequency_cm-1": 138, "symmetry": "Au", "relative_intensity": null, "raman_active": false, "kinetic_energy": "Sr 77%, O 19%"}, {"frequency_cm-1": 140, "symmetry": "B2u (∥ b)", "relative_intensity": 3, "raman_active": false, "kinetic_energy": "Sr 57%, Ta 37%"}, {"frequency_cm-1": 147, "symmetry": "B1u (∥ c)", "relative_intensity": 2, "raman_active": false, "kinetic_energy": "O 47%, N 46%"}, {"frequency_cm-1": 167, "symmetry": "B2u (∥ b)", "relative_intensity": 11, "raman_active": false, "kinetic_energy": "Sr 83%"}, {"frequency_cm-1": 171, "symmetry": "B3u (∥ a)", "relative_intensity": 4, "raman_active": false, "kinetic_energy": "Sr 57%, Ta 33%"}, {"frequency_cm-1": 186, "symmetry": "B1g", "relative_intensity": null, "raman_active": true, "kinetic_energy": "Ta 64%, Sr 34%"}, {"frequency_cm-1": 194, "symmetry": "B2u (∥ b)", "relative_intensity": 58, "raman_active": false, "kinetic_energy": "O 67%, Sr 17%"}, {"frequency_cm-1": 200, "symmetry": "Ag", "relative_intensity": null, "raman_active": true, "kinetic_energy": "Sr 50%, Ta 26%, O 24%"}, {"frequency_cm-1": 201, "symmetry": "B3u (∥ a)", "relative_intensity": 3, "raman_active": false, "kinetic_energy": "O 56%, Sr 35%"}, {"frequency_cm-1": 210, "symmetry": "Ag", "relative_intensity": null, "raman_active": true, "kinetic_energy": "Sr 54%, O 25%, Ta 21%"}, {"frequency_cm-1": 212, "symmetry": "B3g", "relative_intensity": null, "raman_active": true, "kinetic_energy": "Ta 63%, O 36%"}, {"frequency_cm-1": 220, "symmetry": "B1u (∥ c)", "relative_intensity": 18, "raman_active": false, "kinetic_energy": "O 50%, N 42%"}, {"frequency_cm-1": 262, "symmetry": "B2g", "relative_intensity": null, "raman_active": true, "kinetic_energy": "O 97%"}, {"frequency_cm-1": 268, "symmetry": "B2u (∥ b)", "relative_intensity": 22, "raman_active": false, "kinetic_energy": "O 71%, N 26%"}, {"frequency_cm-1": 287, "symmetry": "B1g", "relative_intensity": null, "raman_active": true, "kinetic_energy": "O 99%"}, {"frequency_cm-1": 301, "symmetry": "Au", "relative_intensity": null, "raman_active": false, "kinetic_energy": "N 58%, O 42%"}, {"frequency_cm-1": 325, "symmetry": "Ag", "relative_intensity": null, "raman_active": true, "kinetic_energy": "O 51%, Ta 43%"}, {"frequency_cm-1": 334, "symmetry": "B3g", "relative_intensity": null, "raman_active": true, "kinetic_energy": "O 54%, Ta 34%"}, {"frequency_cm-1": 353, "symmetry": "B3u (∥ a)", "relative_intensity": 63, "raman_active": false, "kinetic_energy": "O 51%, N 28%, Ta 21%"}, {"frequency_cm-1": 414, "symmetry": "Au", "relative_intensity": null, "raman_active": false, "kinetic_energy": "O 71%, N 29%"}, {"frequency_cm-1": 428, "symmetry": "B3u (∥ a)", "relative_intensity": 0, "raman_active": false, "kinetic_energy": "O 62%, N 38%"}, {"frequency_cm-1": 489, "symmetry": "B2u (∥ b)", "relative_intensity": 5, "raman_active": false, "kinetic_energy": "N 52%, O 48%"}, {"frequency_cm-1": 490, "symmetry": "B1g", "relative_intensity": null, "raman_active": true, "kinetic_energy": "O 97%", "motion": "stretches Ta–O"}, {"frequency_cm-1": 510, "symmetry": "B3u (∥ a)", "relative_intensity": 24, "raman_active": false, "kinetic_energy": "O 86%", "motion": "stretches Ta–O"}, {"frequency_cm-1": 518, "symmetry": "B2u (∥ b)", "relative_intensity": 2, "raman_active": false, "kinetic_energy": "O 99%", "motion": "stretches Ta–O"}, {"frequency_cm-1": 525, "symmetry": "B1u (∥ c)", "relative_intensity": 4, "raman_active": false, "kinetic_energy": "O 93%", "motion": "stretches Ta–O"}, {"frequency_cm-1": 579, "symmetry": "B2u (∥ b)", "relative_intensity": 28, "raman_active": false, "kinetic_energy": "O 69%, N 30%", "motion": "stretches Ta–O"}, {"frequency_cm-1": 628, "symmetry": "Ag", "relative_intensity": null, "raman_active": true, "kinetic_energy": "O 99%", "motion": "stretches Ta–O"}, {"frequency_cm-1": 682, "symmetry": "B1u (∥ c)", "relative_intensity": 93, "raman_active": false, "kinetic_energy": "N 95%", "motion": "stretches Ta–N"}, {"frequency_cm-1": 994, "symmetry": "B2u (∥ b)", "relative_intensity": 15, "raman_active": false, "kinetic_energy": "N 83%, O 16%", "motion": "stretches Ta–N"}]}}, "structure": {"cell": {"a": 12.502, "b": 5.778, "c": 5.718}, "sites": [["Sr", "8g", 0.1444, 0.2299, 0.25], ["Ta", "4c", 0, 0.7319, 0.25], ["O", "4a", 0, 0, 0], ["O", "8g", 0.1604, 0.775, 0.25], ["N", "4b", 0, 0.5, 0]], "relaxed_in": "r²SCAN", "starting_structure": "a calculated one from the Open Quantum Materials Database"}, "ground_state": {"method": "r²SCAN", "program": "dft", "energy_above_hull_meV_per_atom": 0, "magnetic_order": "none"}, "notes_on_the_results": {"notes": ["The second strongest line, at 682 cm⁻¹, is 93% as strong as the strongest, so a small error could make them change places. No line or strength counts as a value, since the structure is unstable.", "The Born charges, as means over directions and each element's atoms, are 2.44 for Sr, 7.44 for Ta, −2.75 for O and −4.04 for N. A line's dipole needn't follow from the mean Born charges, since their principal values run from 5.24 to 9.43 for Ta, from −5.18 to −1.64 for O and from −8.27 to −1.50 for N.", "An imaginary frequency means that in r²SCAN the crystal would distort along that vibration. Moving the atoms along the vibration at 62i cm⁻¹ would lower the space group to C222_1."]}, "run_times": {"this_property": ["r²SCAN DFPT Γ-point phonons, permittivity and Born charges with their ground state (14 atoms, 120 k-points, further k-points of its own for the field's response): 56 s on 16 vCPUs (AMD EPYC)."]}}